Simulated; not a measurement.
{"formula": "CaLa2Zn", "space_group": "P4/mmm", "property": "Bader charges", "method": {"name": "r²SCAN, with Bader's analysis of the density", "program": "our DFT code", "known_error": "In our tests on over 100 crystals, our DFT code's and VASP's mean charges of an element differed by 0.01 e in the median, and by about 0.3 e at most, in perchlorates, where our DFT code's match a calculation with all the electrons."}, "notes": ["A Bader charge is not an oxidation state: in a salt it's usually smaller, and in an alloy it also counts how the atoms share the space.", "Our own script averages the atoms' charges, and gives any maximum of the density on a bond between two like atoms of a non-metal or metalloid to those atoms.", "Electrons between the atoms, as in an electride, count as an atom's unless the density has a maximum there."], "structure": {"cell": {"a": 3.87, "c": 9.073}, "sites": [["Ca", "1a", 0, 0, 0], ["La", "2h", 0.5, 0.5, 0.3171], ["Zn", "1b", 0, 0, 0.5]], "relaxed_in": "r²SCAN", "starting_structure": "a calculated one from the Alexandria database"}, "values": {"mean_charges_e": {"Ca": 0.98, "La": 0.29, "Zn": -1.57}, "mean_basin_volumes_Å3": {"Ca": 22.9, "La": 40.3, "Zn": 32.3}}, "ground_state": {"method": "r²SCAN", "program": "our DFT code", "energy_above_hull_meV_per_atom": 43, "magnetic_order": "none"}, "run_times": {"this_property": ["Our DFT code, r²SCAN single point with Bader charges (4 atoms, 1,440 k-points): 20 s on 4 vCPUs (AMD EPYC)."]}}